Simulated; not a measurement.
{"formula": "SrAg2GeSeS3", "space_group": "P1", "property": "band gap under pressure", "method": {"name": "r²SCAN, from cells of slightly less and more volume with the shape and atoms relaxed, at 0 K", "program": "dft", "known_error": "In our tests of r²SCAN on nine mostly stiff crystals without moments, the gap's dE/d ln V was on average 1.0 eV from the measured one and its dE/dP 7 meV per GPa, though a soft crystal's error per GPa can be many times that."}, "notes": ["The remaining notes are on the crystal's structure and ground state.", "r²SCAN puts Cu's and Ag's filled d levels too high, so such a compound's gap is typically 0.6 to 1.1 eV too narrow, and can close."], "structure": {"cell": {"a": 6.221, "b": 6.255, "c": 6.255, "alpha": 111.7, "beta": 113.12, "gamma": 103.1}, "sites": [["Ag", "1a", 0, 0, 0], ["Ag", "1a", 0.4048, 0.375, -0.0014], ["Sr", "1a", 0.205, 0.6921, 0.4932], ["Ge", "1a", 0.718, 0.2068, 0.5087], ["Se", "1a", 0.354, 0.8391, 0.1128], ["S", "1a", 0.0684, 0.1817, 0.5084], ["S", "1a", 0.6867, 0.5501, 0.4977], ["S", "1a", 0.7314, 0.22, 0.8741]], "relaxed_in": "r²SCAN", "starting_structure": "a calculated one from the Open Quantum Materials Database"}, "values": {"gap_slope_with_pressure_meV_per_GPa": -27.0, "gap_slope_with_log_volume_eV": 1.12, "least_direct_gap_slope_with_log_volume_eV": 2.02, "hydrostatic_bulk_modulus_GPa": 41.5}, "ground_state": {"method": "r²SCAN", "program": "dft", "energy_above_hull_meV_per_atom": 5, "band_gap_eV": 0.72, "magnetic_order": "none"}, "notes_on_the_results": {"notes": ["With 2% less and more volume (steps of 0.02 in ln V), and the shape and atoms relaxed, the pressure changes by +0.89 and −0.77 GPa, which is a bulk modulus of 41.5 GPa. Each 1% of volume changes a by 0.34%, b by 0.38% and c by 0.30%, and the angles too.", "The r²SCAN gap changes by −20 meV when squeezed and by +25 meV when stretched, so dE/d ln V is 1.12 eV and dE/dP is −27.0 meV per GPa.", "The least direct gap changes by −39 meV when squeezed and by +42 meV when stretched, so its dE/d ln V is 2.02 eV and its dE/dP is −48.5 meV per GPa."]}, "run_times": {"this_property": ["r²SCAN relaxation in a fixed cell, 11 runs (8 atoms, 6×6×6 k-mesh): from 19 s (2 steps) to 46 s (4 steps) on 16 vCPUs (AMD EPYC), summing to 6.1 min.", "r²SCAN single point with band energies, 3 runs (8 atoms, 5×5×5 k-mesh, bands at 119 k-points): 8 to 15 s each on 16 vCPUs (AMD EPYC), summing to 38 s.", "Together these used 1.8 vCPU-hours."]}}